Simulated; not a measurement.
{"formula": "Ir2CuZn5", "space_group": "I4/mmm", "property": "relaxed structure and formation energy", "method": {"name": "r²SCAN", "program": "our DFT code", "known_error": "On alloys and other crystals with few anions or none in our tests, it missed measured formation enthalpies by 0.05 eV per atom and volumes by 1.5% on average. Its competing phases and elements may have used any of our builds. Put on one zero, their energies agreed within 0.13 meV per atom in nine of ten, but about one magnetic run in fifty ended in another state."}, "notes": ["A learned potential took the relaxation's first steps, and DFT finished it. No distortion of lower symmetry was looked for, except any that an order of spins or orbitals brings, so the crystal may be unstable against one.", "The values with spin–orbit coupling rest on a further run, with no atom moved. All the others leave it out. In our tests on six compounds, our DFT code and VASP differed by 0.01 eV per atom on average in the coupling's effect on the formation energy.", "The hull is built from a list of measured and predicted phases of these elements, in the same method. Most of those were relaxed by a learned potential and then loosely by DFT, which in a few left the potential's cell as it was.", "In our tests the cohesive energies of 22 transition metals missed by 0.4 eV per atom on average, and a compound carries its elements' errors in proportion.", "The states at the Fermi level are averaged over about 0.1 eV.", "A label such as Zn1 counts that element's sites, in the structure's order.", "The formation energy is relative to fcc Ir, fcc Cu and hcp Zn.", "Our list of phases has no other structure of this formula, so none was compared."], "values": {"formation_energy_eV_per_atom": -0.226, "energy_above_hull_meV_per_atom": 39, "cohesive_energy_eV_per_atom": 3.41, "band_gap_eV": 0.0, "states_at_fermi_level_per_eV_per_atom": 0.31, "unenhanced_sommerfeld_coefficient_mJ_per_K2_per_mol_of_atoms": 0.73, "density_g_per_cm3": 12.1, "volume_Å3_per_atom": 13.3, "magnetic_order": "none", "formation_energy_with_spin_orbit_eV_per_atom": -0.216, "band_gap_with_spin_orbit_eV": 0.0, "states_at_fermi_level_with_spin_orbit_per_eV_per_atom": 0.31, "dimensions_of_bonding": 3, "is_polar": false, "nearest_neighbours_Å": {"Cu–Zn": 2.65, "Ir–Zn": 2.65, "Zn–Zn": 2.65}, "neighbours": {"Ir": "10 Zn (8 at 2.65 and 2 at 2.67 Å) and 2 Cu at 2.67 Å [cuboctahedron]", "Cu": "8 Zn at 2.65 Å and 4 Ir at 2.67 Å [cuboctahedron]", "Zn1": "8 Zn at 2.65 Å and 4 Ir at 2.67 Å [cuboctahedron]", "Zn2": "2 Cu at 2.65 Å, 4 Ir at 2.65 Å and 6 Zn (2 at 2.65 and 4 at 2.67 Å) [cuboctahedron]"}, "shortest_distances_of_other_pairs_Å": {"Ir–Ir": 3.72}, "lowest_mixture_of_other_formulas": [{"formula": "Ir4Zn9", "space_group": "I4/mmm", "share_of_atoms": 0.75, "formation_energy_eV_per_atom": -0.305, "structure_is_from": "our own calculations"}, {"formula": "IrCu2Zn4", "space_group": "I4/mmm", "share_of_atoms": 0.135, "formation_energy_eV_per_atom": -0.211, "structure_is_from": "our own calculations"}, {"formula": "Cu3Zn", "space_group": "Pm-3m", "share_of_atoms": 0.115, "formation_energy_eV_per_atom": -0.076, "structure_is_by_analogy": true}], "energy_above_that_mixture_meV_per_atom": 39}, "structure": {"cell": {"a": 5.345, "c": 7.446}, "sites": [["Ir", "4c", 0, 0.5, 0], ["Cu", "2a", 0, 0, 0], ["Zn", "2b", 0, 0, 0.5], ["Zn", "8f", 0.25, 0.25, 0.25]], "relaxed_in": "r²SCAN", "before_relaxation": {"source": "a calculated one from the Alexandria database", "space_group": "I4/mmm", "cell": {"a": 5.416, "c": 7.547}, "sites": [["Ir", "4c", 0, 0.5, 0], ["Cu", "2a", 0, 0, 0], ["Zn", "2b", 0, 0, 0.5], ["Zn", "8f", 0.25, 0.25, 0.25]]}}, "notes_on_the_results": {"notes": ["No lower state came from starting with parallel or opposed spins."]}, "run_times": {"relaxation_and_ground_state": ["The learned potential PET-MAD, first guess at the structure, which DFT may not use (8 atoms): 12 s on 4 vCPUs (AMD EPYC).", "Our DFT code, r²SCAN single point, 11 runs: from 6 s (8 atoms, 384 k-points, light settings) to 20 s (8 atoms, 7×7×7 k-mesh, spin-polarised, light settings) on 4 vCPUs, summing to 2.3 min.", "Our DFT code, r²SCAN single point, 2 runs (16 atoms, 192 k-points, spin-polarised, light settings): 12 s each on 16 vCPUs (AMD EPYC).", "Our DFT code, r²SCAN relaxation (8 atoms, 7×7×7 k-mesh, 5 steps): 12 s on 4 vCPUs (AMD EPYC).", "Our DFT code, r²SCAN single point with band energies (8 atoms, 432 k-points, bands at 194 k-points): 20 s on 4 vCPUs (AMD EPYC).", "Our DFT code, r²SCAN single point with density of states (8 atoms, 6×6×6 k-mesh, 12×12×12 k-mesh for the density of states): 15 s on 4 vCPUs (AMD EPYC).", "Our DFT code, r²SCAN+SOC single point with density of states (8 atoms, 6×6×6 k-mesh, 12×12×12 k-mesh for the density of states): 18 s on 16 vCPUs (AMD EPYC).", "Together these used 24 vCPU-minutes."]}}